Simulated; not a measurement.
{"title": "On bare bixbyite Y₂O₃(111), one Y atom takes 3 hfac", "sort": "removal by an acid", "process": "A model of a step in thermal atomic layer etching. Materials and reagents are varied systematically, so this pair needn't be a known or workable etch.", "surface": "bare bixbyite Y₂O₃(111). The reacting atom is one of the top Y atoms, chosen for its low coordination. It starts with 5 O as neighbours.", "notation": "Each energy is that of its equation's right side less the left, so it's negative where energy is released. What isn't in square brackets is a gas. hfac is hexafluoroacetylacetonate.", "series": [{"series": "On oxides, a metal atom takes 3 hfac", "what_changes": "the surface", "here": "bare bixbyite Y₂O₃(111)"}, {"series": "On the (111) face of a bixbyite oxide, a metal atom takes 3 hfac", "what_changes": "the compound", "here": "Y₂O₃"}, {"series": "On bare bixbyite Y₂O₃(111), one Y atom takes 3 of an anionic ligand", "what_changes": "the ligand", "here": "hfac"}, {"series": "On bare bixbyite Y₂O₃(111), one Y atom takes one hfac after another", "what_changes": "their number", "here": 3}, {"series": "On oxides, a metal atom takes as many hfac as its valence", "what_changes": "the surface", "here": "bare bixbyite Y₂O₃(111)"}], "method": {"slab": "The slab was cut from the bulk crystal, with 3 trilayers, of which the lowest is held. Its back is bare and relaxed. For this record DFT relaxed all but the 40 held atoms of the slab's 120 (Y₄₈O₇₂), in a periodic cell of 14.97 by 14.97 Å at 120° (1.94 nm²) that is 27.5 Å high.", "dft": "Plane-wave PAW DFT in our DFT code, with a cutoff of 570 eV (around which the plane waves fade out), the Γ point alone, Gaussian smearing of 0.02 eV and a dipole correction. Each gas is one molecule in a box, at the same cutoff. Structures were converged on r²SCAN+rVV10's own forces, to 0.03 eV/Å unless a doubt says otherwise, by our optimiser, in which a learned potential only chooses the next point. Each energy is then a single point with a search for lower electronic states, magnetic ones included. The values in HSE06-D3(BJ), rev-vdW-DF2, RPBE and ωB97M-V are such single points on r²SCAN+rVV10's structures, and not those methods' own minima or saddles. RPBE has no dispersion term, so can put a state that dispersion binds, as it does a large adsorbed molecule, far too high.", "search": "Each changed surface was searched with the potential PET-MAD-S 1.6, learned from r²SCAN without spin, with D3(BJ) added, in 480 to 816 relaxations from random starts, short hot dynamics, ligands placed anew, hops of anions and hops of protons. Only forms in which every ligand is whole and bonded to the reacting atom, and no other metal atom has moved by over 1.6 Å, were counted. Those counts include a deeper search, from new starts and with more moves of anions, for the surface with 2 hfac on its Y atom and 2 H on its O atoms, the surface with 3 hfac on its Y atom and 3 H on its O atoms and the surface without its Y atom and with 3 H in its place. The vacancy was also searched without the limit on moves, which gained 0.1 eV at most. Molecules' shapes and spins were searched with the learned potential OrbMol-v2. DFT relaxed the lowest one or few of each, and its own lowest is given. A lower form may exist.", "crystal": "The bulk crystal is Y₂O₃ in the space group Ia-3, relaxed in r²SCAN+rVV10, with a 3×3×3 mesh of k-points."}, "known_errors": ["This sort missed our check against whether acetylacetone etches oxide powders continuously, a little or not at all, which tests only an order. Over 9 cases, the energy of an atom's whole removal from one flat face in r²SCAN+rVV10 put 7 of 20 like pairs (35%) in the measured order, where the mark was 75% and chance gives 50%. So these energies alone don't tell which oxides an acid etches. No other acid was tested. Split afterwards, 4 of 6 pairs of one valence were right, but only 3 of the other 14. The likely reason is that these energies lack the entropy of the gas that is used up, and so favour a metal that takes more ligands.", "A search with twice the effort and another seed led DFT to a form of one of the changed surfaces over 0.1 eV lower in 11 of 46 repeated cases (by up to 1.33 eV). Those repeats were made without any deeper search. On halides, slabs with 1.5 to 2.1 times the atoms changed 12 cases' energies by 0.076 eV on average (2.1% of their mean size), and by at most 0.22. VASP, on the same structures and where it found the same total moments, changed 26 cases' energies by 0.035 eV on average (1.3% of their mean size), and by at most 0.18. A finer k-mesh changed 24 cases' energies by 0.007 eV on average (0.2% of their mean size), and by at most 0.08.", "With two or more ligands on the atom, one search alone can miss a far lower form. ", "Molecules and crystals passed our check of the changes between like cases, against measured or tabulated enthalpies, which include the vibrations that these energies lack. r²SCAN+rVV10's mean errors, with their shares of the enthalpies' mean size, were 0.17 eV (5%) for 19 sublimations of halides, 0.10 eV (9%) for 13 gaseous dimers and adducts, 0.31 eV (33%) for 9 gas reactions that each exchange two to four F for Cl (half of it from InF₃ alone) and 0.33 eV (35%) for 4 reactions that form gaseous acetylacetonates. In the first two groups its values mostly lie above the enthalpies. On r²SCAN+rVV10's structures the four shares were 4, 8, 50 and 52% in HSE06-D3(BJ); 11, 10, 39 and 46% in rev-vdW-DF2; 43, 42, 41 and 53% in RPBE; 4, 5, 35 and 24% in ωB97M-V.", "Energies are electronic ones, extrapolated to no smearing, with no zero-point, thermal or entropy terms and no spin–orbit coupling. They hold for this slab and coverage, and the slab's size wasn't varied for this case.", "These are differences between minima. No barrier was calculated, nor any decomposition of the ligands, and each gas is the one written molecule, though some would condense or form larger ones."], "values": [{"quantity": "energy to take up the last ligand from its acid", "definition": "[the surface with 2 hfac on its Y atom and 2 H on its O atoms] + Hhfac → [the surface with 3 hfac on its Y atom and 3 H on its O atoms]", "eV": {"r²SCAN+rVV10": -2.69, "HSE06-D3(BJ)": -2.29, "rev-vdW-DF2": -2.21, "RPBE": -0.49, "ωB97M-V": -2.74}, "agreement": "The 4 methods with dispersion agree on the sign, and span 0.53 eV, or 20% of r²SCAN+rVV10's value. RPBE, without dispersion, has the same sign as r²SCAN+rVV10."}, {"quantity": "energy for the atom to leave with its ligands", "definition": "[the surface with 3 hfac on its Y atom and 3 H on its O atoms] → [the surface without its Y atom and with 3 H in its place] + Y(hfac)₃", "eV": {"r²SCAN+rVV10": 6.6, "HSE06-D3(BJ)": 6.14, "rev-vdW-DF2": 5.44, "RPBE": 1.14, "ωB97M-V": 6.8}, "agreement": "The 4 methods with dispersion agree on the sign, and span 1.36 eV, or 21% of r²SCAN+rVV10's value. RPBE, without dispersion, has the same sign as r²SCAN+rVV10."}, {"quantity": "energy of the whole removal from this site", "definition": "[the starting surface] + 3 Hhfac → [the surface without its Y atom and with 3 H in its place] + Y(hfac)₃", "eV": {"r²SCAN+rVV10": -2.11, "HSE06-D3(BJ)": -1.96, "rev-vdW-DF2": -1.9, "RPBE": -1.95, "ωB97M-V": -2.15}, "agreement": "The 4 methods with dispersion agree on the sign, and span 0.25 eV, or 12% of r²SCAN+rVV10's value. RPBE, without dispersion, has the same sign as r²SCAN+rVV10."}, {"quantity": "energy of the whole removal from the bulk crystal", "definition": "[one Y atom's share of the bulk crystal] + 3 Hhfac → Y(hfac)₃ + 1.5 H₂O", "eV": {"r²SCAN+rVV10": -0.7, "HSE06-D3(BJ)": -0.56, "rev-vdW-DF2": -0.65, "RPBE": -1.07, "ωB97M-V": -0.77}, "agreement": "The 4 methods with dispersion agree on the sign, and span 0.21 eV, or 30% of r²SCAN+rVV10's value. RPBE, without dispersion, has the same sign as r²SCAN+rVV10."}], "notes": ["In the search for the surface with 2 hfac on its Y atom and 2 H on its O atoms, the learned potential met a form 0.96 eV below its own lowest, in which a ligand was no longer bonded to the reacting atom, and which DFT didn't calculate (DFT met a form 0.41 eV lower in which a ligand was no longer bonded to the reacting atom). That form was passed over, so the state may be metastable.", "In the search for the surface with 3 hfac on its Y atom and 3 H on its O atoms, the learned potential met a form 1.62 eV below its own lowest, in which a ligand broke up or bonded to another atom than a metal's, and which DFT didn't calculate (DFT met a form 0.23 eV lower in which a ligand was no longer bonded to the reacting atom). That form was passed over, so the state may be metastable.", "With 3 hfac, 1 of the surface's own O has changed site. That state's energy includes this, on which the methods can differ much.", "With 3 hfac, a ligand is mainly bonded to a neighbouring Y atom."], "states": {"about": "All of these are r²SCAN+rVV10's, unless a key names another method. An atom's number is its place in the cell, and a bonded neighbour is any atom within about 1.3 times the sum of the covalent radii. A slab's gap and edges are those of the whole thin slab at its k-points, surface states and underside included, so they aren't the material's own. Where a molecule has no bound empty level, its LUMO is a state of its box. The dipole is the whole cell's, and is positive where its positive end is on top. Numbers differ from state to state. Positions are those of the reacting atom, its ligands and their bonded neighbours, or of the atoms around a vacancy, with the vacuum along +z.", "each": [{"state": "the starting surface", "formula": "Y₄₈O₇₂", "bonded_neighbours_Å": {"Y106": "O115 2.18, O80 2.20, O111 2.24, O109 2.24, O88 2.40"}, "bonds_that_tie_it_to_the_surface_Å": {"Y106": [2.18, 2.2, 2.24, 2.24, 2.4]}, "bader_charges_e": {"Y106": 2.19}, "gap_eV": {"r²SCAN+rVV10": 3.51, "HSE06-D3(BJ)": 4.38}, "band_edges_from_the_vacuum_eV": {"r²SCAN+rVV10": {"highest_filled": -5.7, "lowest_empty": -2.19}, "HSE06-D3(BJ)": {"highest_filled": -6.37, "lowest_empty": -1.99}}, "dipole_e_Å": 0.0, "positions_Å": "O80 9.28 3.36 11.06; O88 9.46 0.75 12.39; Y106 9.36 3.00 13.22; O109 7.29 2.23 13.59; O111 9.39 5.20 13.59; O115 11.37 2.33 13.72"}, {"state": "the surface with 2 hfac on its Y atom and 2 H on its O atoms", "formula": "Y₄₈C₁₀H₄O₇₆F₁₂", "other_starts_relaxed_by_dft_lie_higher_by_eV": [0.02, 0.09], "bonded_neighbours_Å": {"Y106": "O115 2.19, O111 2.20, O109 2.24, O80 2.30, O88 2.47, O136 2.53, O133 2.82", "H135": "O118 0.96", "H150": "O112 0.96"}, "bonds_that_tie_it_to_the_surface_Å": {"Y106": [2.19, 2.2, 2.24, 2.3, 2.47]}, "ligands'_bonds_to_metal_atoms_Å": ["hfac: O121–Y97 2.44, O121–Y103 2.75, F125–Y97 2.70, O133–Y103 2.66, O133–Y106 2.82", "hfac: O136–Y106 2.53, F147–Y108 2.56, O148–Y101 2.39"], "rise_from_its_starting_place_Å": 0.1, "bader_charges_e": {"Y106": 2.24, "O121": -1.26, "O133": -1.24, "O136": -1.2, "O148": -1.25, "sum over the ligands": -1.86}, "gap_eV": {"r²SCAN+rVV10": 2.18, "HSE06-D3(BJ)": 3.22}, "dipole_e_Å": -0.11}, {"state": "the surface with 3 hfac on its Y atom and 3 H on its O atoms", "formula": "Y₄₈C₁₅H₆O₇₈F₁₈", "other_starts_relaxed_by_dft_lie_higher_by_eV": [0.0, 0.09, 0.41, 0.5], "bonded_neighbours_Å": {"Y106": "O109 2.13, O111 2.14, O80 2.26, O88 2.32, O122 2.63, O136 2.78, O163 2.79", "H121": "O118 0.96", "H150": "O115 0.96", "H165": "O116 0.96"}, "bonds_that_tie_it_to_the_surface_Å": {"Y106": [2.13, 2.14, 2.26, 2.32]}, "ligands'_bonds_to_metal_atoms_Å": ["hfac: O122–Y106 2.63, F133–Y97 2.67, O134–Y97 2.59, O134–Y99 2.69", "hfac: O136–Y98 2.65, O136–Y103 2.65, O136–Y106 2.78, O148–Y103 2.36", "hfac: O151–Y101 2.66, O151–Y104 2.64, F154–Y108 2.64, O163–Y104 2.74, O163–Y106 2.79"], "rise_from_its_starting_place_Å": 0.04, "bader_charges_e": {"Y106": 2.22, "O122": -1.23, "O134": -1.25, "O136": -1.3, "O148": -1.22, "O151": -1.26, "O163": -1.23, "sum over the ligands": -2.79}, "gap_eV": {"r²SCAN+rVV10": 1.67, "HSE06-D3(BJ)": 2.7}, "band_edges_from_the_vacuum_eV": {"r²SCAN+rVV10": {"highest_filled": -5.57, "lowest_empty": -3.89}, "HSE06-D3(BJ)": {"highest_filled": -6.23, "lowest_empty": -3.54}}, "dipole_e_Å": 0.13, "positions_Å": "O80 9.26 3.30 11.02; O88 9.65 0.91 12.45; Y97 9.64 -3.39 12.83; Y98 13.40 3.14 12.90; Y99 7.50 0.01 13.06; Y101 11.18 6.44 13.02; Y103 11.42 0.00 13.33; Y104 7.74 6.58 13.20; Y106 9.15 3.03 13.26; Y107 5.41 3.48 13.15; Y108 9.03 9.92 13.19; O109 7.19 2.22 13.30; O111 9.46 5.13 13.00; O115 1.84 5.26 14.38; O116 3.82 1.98 14.08; O118 13.37 -1.19 14.15; H121 13.34 -1.34 15.10; O122 8.90 1.28 15.22; C123 8.52 0.77 16.28; C124 8.29 1.70 17.50; F125 8.96 1.25 18.57; F126 8.68 2.95 17.25; F127 6.98 1.72 17.82; C128 8.24 -0.59 16.52; C129 8.58 -1.58 15.62; C130 8.09 -3.00 15.95; F131 8.07 -3.30 17.24; F132 6.82 -3.18 15.47; F133 8.85 -3.94 15.32; O134 9.20 -1.47 14.52; H135 7.78 -0.87 17.45; O136 11.51 2.34 14.58; C137 11.63 2.55 15.84; C138 11.69 4.02 16.30; F139 12.94 4.50 16.23; F140 11.27 4.17 17.56; F141 10.89 4.78 15.53; C142 11.76 1.64 16.87; C143 11.66 0.25 16.71; C144 11.90 -0.66 17.93; F145 10.90 -1.53 18.08; F146 12.05 0.02 19.07; F147 13.03 -1.37 17.71; O148 11.40 -0.37 15.66; H149 11.90 2.02 17.86; H150 1.75 5.39 15.33; O151 9.57 7.12 15.03; C152 8.78 7.38 15.97; C153 9.10 8.70 16.69; F154 9.47 9.65 15.78; F155 10.14 8.54 17.52; F156 8.09 9.21 17.39; C157 7.67 6.66 16.42; C158 7.29 5.38 15.95; C159 5.97 4.85 16.55; F160 6.12 4.50 17.84; F161 4.97 5.74 16.50; F162 5.55 3.74 15.89; O163 7.88 4.65 15.14; H164 7.04 7.13 17.15; H165 4.05 1.71 14.97"}, {"state": "Hhfac", "formula": "C₅H₂O₂F₆", "bonded_neighbours_Å": {"H1": "O14 1.01"}, "bader_charges_e": {"H1": 0.65, "O14": -1.16}}, {"state": "the surface without its Y atom and with 3 H in its place", "formula": "Y₄₇H₃O₇₂", "other_starts_relaxed_by_dft_lie_higher_by_eV": [0.07, 0.17], "bonded_neighbours_Å": {"H120": "O108 0.97", "H121": "O110 0.96", "H122": "O114 0.96", "O80": "Y60 2.18, Y53 2.19, Y68 2.25", "O108": "H120 0.97, Y106 2.28, Y99 2.29", "O88": "Y99 2.20, Y68 2.22, Y103 2.22", "O114": "H122 0.96, Y103 2.25, Y98 2.29", "O110": "H121 0.96, Y104 2.28, Y101 2.30"}, "gap_eV": {"r²SCAN+rVV10": 3.47, "HSE06-D3(BJ)": 4.33}, "dipole_e_Å": 0.17, "positions_Å": "O80 9.27 3.40 10.96; O88 9.50 0.53 12.39; O108 7.21 2.18 13.59; O110 9.44 5.61 14.13; O114 11.70 2.14 14.16; H120 8.04 2.54 13.25; H121 9.41 4.77 14.59; H122 11.26 2.61 14.87"}, {"state": "Y(hfac)₃", "formula": "YC₁₅H₃O₆F₁₈", "bonded_neighbours_Å": {"Y1": "O28 2.25, O42 2.25, O30 2.25, O2 2.25, O14 2.25, O16 2.25"}, "bader_charges_e": {"Y1": 2.35, "O2": -1.24, "O14": -1.24, "O16": -1.24, "O28": -1.24, "O30": -1.24, "O42": -1.24}, "homo_lumo_gap_eV": {"r²SCAN+rVV10": 3.3, "HSE06-D3(BJ)": 4.12}, "positions_Å": "Y1 10.04 10.18 11.54; O2 8.69 10.52 9.77; C3 8.68 10.13 8.57; C4 7.49 10.67 7.76; F5 7.51 10.25 6.49; F6 7.51 12.00 7.75; F7 6.34 10.27 8.31; C8 9.61 9.29 7.96; C9 10.69 8.77 8.67; C10 11.69 7.85 7.95; F11 12.91 8.38 8.01; F12 11.38 7.66 6.66; F13 11.72 6.66 8.55; O14 10.96 8.98 9.88; H15 9.48 9.03 6.92; O16 8.57 11.07 13.00; C17 7.75 10.60 13.82; C18 6.98 11.67 14.61; F19 7.84 12.45 15.27; F20 6.28 12.44 13.77; F21 6.12 11.14 15.50; C22 7.48 9.25 14.06; C23 8.15 8.25 13.36; C24 7.82 6.78 13.66; F25 8.91 6.14 14.09; F26 7.40 6.18 12.54; F27 6.87 6.64 14.58; O28 9.04 8.41 12.49; H29 6.74 8.98 14.80; O30 11.85 10.02 12.85; C31 12.83 10.77 13.11; C32 13.83 10.17 14.12; F33 13.20 9.90 15.27; F34 14.85 10.98 14.38; F35 14.32 9.02 13.64; C36 13.08 12.04 12.60; C37 12.20 12.62 11.69; C38 12.51 14.02 11.13; F39 13.64 14.53 11.63; F40 11.51 14.86 11.42; F41 12.63 13.96 9.80; O42 11.13 12.13 11.24; H43 13.96 12.58 12.90"}, {"state": "H₂O", "formula": "H₂O", "bonded_neighbours_Å": {"H1": "O2 0.96"}, "bader_charges_e": {"H1": 0.57, "O2": -1.14}}]}, "run_times": ["r²SCAN+rVV10 relaxation in our DFT code, with the learned potential PET-MAD choosing the steps, 19 runs (120 to 165 atoms): 65 to 1,599 s each on 16 vCPUs (AMD EPYC, Intel Xeon).", "r²SCAN+rVV10 single point in our DFT code, with a search for lower electronic states, 19 runs (120 to 165 atoms): 119 to 1,080 s each on 16 vCPUs (AMD EPYC, Intel Xeon).", "search for low forms with the learned potential PET-MAD and D3(BJ), 9 runs (122 to 165 atoms): 1,434 to 12,916 s each on 16 vCPUs (AMD EPYC, Intel Xeon).", "search for low forms with the learned potential PET-MAD and D3(BJ) (120 atoms): 2,345 s on 32 vCPUs (AMD EPYC).", "rev-vdW-DF2 single point in our DFT code, with a search for lower electronic states, 5 runs (120 to 165 atoms): 70 to 468 s each on 16 vCPUs (AMD EPYC, Intel Xeon).", "RPBE single point in our DFT code, with a search for lower electronic states, 5 runs (120 to 165 atoms): 60 to 105 s each on 16 vCPUs (AMD EPYC, Intel Xeon).", "HSE06-D3(BJ) single point in our DFT code, with a search for lower electronic states, 3 runs (120 to 122 atoms): 18 to 21 s each on one H200.", "ωB97M-V single point in our DFT code, with a search for lower electronic states, 2 runs (120 to 122 atoms): 44 to 51 s each on one H200.", "HSE06-D3(BJ) single point in our DFT code, with a search for lower electronic states (150 atoms): 26 s on one H100.", "ωB97M-V single point in our DFT code, with a search for lower electronic states, 2 runs (122 to 150 atoms): 59 to 71 s each on one H100.", "HSE06-D3(BJ) single point in our DFT code, with a search for lower electronic states (165 atoms): 2,205 s on 16 vCPUs (AMD EPYC 9755).", "a run of our DFT code that needed more memory (165 atoms): 1,719 s on 16 vCPUs (AMD EPYC 9755).", "ωB97M-V single point in our DFT code, with a search for lower electronic states (165 atoms): 2,085 s on 32 vCPUs (Intel Xeon).", "search for a molecule's low forms with the learned potential OrbMol-v2, 3 runs (3 to 43 atoms): 8 to 471 s each on 8 vCPUs (AMD EPYC).", "r²SCAN+rVV10 relaxation of a molecule in our DFT code, with the learned potential OrbMol-v2 choosing the steps, 3 runs (3 to 43 atoms): 14 to 99 s each on 16 vCPUs (AMD EPYC, Intel Xeon).", "r²SCAN+rVV10 single point of a molecule in our DFT code, with a search for lower electronic states, 2 runs (15 to 43 atoms): 29 to 141 s each on 16 vCPUs (AMD EPYC).", "rev-vdW-DF2 single point of a molecule in our DFT code, with a search for lower electronic states, 2 runs (15 to 43 atoms): 20 to 117 s each on 16 vCPUs (AMD EPYC, Intel Xeon).", "RPBE single point of a molecule in our DFT code, with a search for lower electronic states, 2 runs (15 to 43 atoms): 13 to 71 s each on 16 vCPUs (AMD EPYC, Intel Xeon).", "HSE06-D3(BJ) single point of a molecule in our DFT code, with a search for lower electronic states, 2 runs (15 to 43 atoms): 13 to 19 s each on one H200.", "ωB97M-V single point of a molecule in our DFT code, with a search for lower electronic states, 2 runs (15 to 43 atoms): 22 to 40 s each on one H200.", "r²SCAN+rVV10 single point of a molecule in our DFT code, with a search for lower electronic states (3 atoms): 32 s on 8 vCPUs (AMD EPYC).", "rev-vdW-DF2 single point of a molecule in our DFT code, with a search for lower electronic states (3 atoms): 18 s on 8 vCPUs (AMD EPYC).", "RPBE single point of a molecule in our DFT code, with a search for lower electronic states (3 atoms): 11 s on 8 vCPUs (AMD EPYC).", "HSE06-D3(BJ) single point of a molecule in our DFT code, with a search for lower electronic states (3 atoms): 20 s on 8 vCPUs (AMD EPYC).", "ωB97M-V single point of a molecule in our DFT code, with a search for lower electronic states (3 atoms): 66 s on 8 vCPUs (AMD EPYC).", "r²SCAN+rVV10 single point of the bulk crystal in our DFT code, with a search for lower electronic states (40 atoms): 28 s on 16 vCPUs (AMD EPYC).", "rev-vdW-DF2 single point of the bulk crystal in our DFT code, with a search for lower electronic states (40 atoms): 12 s on 16 vCPUs (AMD EPYC).", "RPBE single point of the bulk crystal in our DFT code, with a search for lower electronic states (40 atoms): 16 s on 16 vCPUs (AMD EPYC).", "HSE06-D3(BJ) single point of the bulk crystal in our DFT code, with a search for lower electronic states (40 atoms): 26 s on one H200.", "ωB97M-V single point of the bulk crystal in our DFT code, with a search for lower electronic states (40 atoms): 66 s on one H200."]}